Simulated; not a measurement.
{"material": "amorphous Pr₀.₉Sc₀.₁O₁.₅ on monolayer MoS₂", "family": "amorphous insulators on monolayer channels", "design": {"channel": "MoS2", "host": "Pr", "guest": "Sc", "share": 0.1, "nitrogen": 0}, "what": "one cell of amorphous Pr₀.₉Sc₀.₁O₁.₅", "formula": "Pr34Sc4O57", "method": "Quenched from the melt with the learned potential PET-MAD, which also gave the vibrations, and relaxed with its cell in r²SCAN (our DFT code). The gap with vibrations is from one snapshot, so its difference from the gap at rest is noisy. A gap is at Γ. It passes over one filled level for every 20 anions, and up to as many empty ones that are spread over fewer than ten atoms. The optical permittivity is from r²SCAN in VASP.", "check_against_measurements": {"summary": "This method failed its check, against 20 barriers for holes by photoemission on MoS₂ and WS₂ of one or more layers. A change of insulator was 1.31 eV off (root mean square), where 0.5 was allowed and predicting no change gives 1.28. The values were 1.0 eV off, and the worst, one each of TiO₂ and ZnO, 2.5 eV. Three changes of channel on silica were 0.95 eV off, against 0.57. Six conduction edges by internal photoemission were from 0.4 eV too low to 1.4 eV too high. These figures are from before hydrogen was tethered to the anions in the melt. The channel's gap, which the barrier for electrons subtracts, is unchecked, as are the density, the permittivity and the bonds.", "properties": {}}, "known_limit": "Where our DFT code holds a lanthanide's 4f shell in the core, it uses pslibrary's PAW files with an added f projector. That projector was set by agreement with VASP, so a repeat in VASP isn't wholly independent.", "caveats": ["The learned potential treated Pr as La. DFT has Pr with its 4f shell in the core, so the edges leave out any 4f levels.", "By our own rule, a cell is partly crystallised if its cations' strongest Bragg peak is over half a perfect crystal's. Glassy ones have 0.15 to 0.4 of it, and some lie between.", "The hybrid's gaps of these glasses can miss those of real films by about 2 eV either way. Silica's is 9.9 eV against a measured 8.9 (Afanas'ev and Stesmans, 2000)."], "quench_ps": 14.1, "partly_crystallised": false, "density_g_cm3": 6.116, "optical_permittivity_zz": 4.195, "gap_ev": {"r2scan": 3.311, "hse06": 4.248, "dielectric_dependent_pbe0": 4.892, "dielectric_dependent_pbe0_with_vibrations": 4.728}, "cations": {"Pr": {"anions_around": 6.353, "median_bond_angstrom": 2.437}, "Sc": {"anions_around": 5.25, "median_bond_angstrom": 2.112}}, "largest_force_left_ev_angstrom": 0.062, "structure_from_learned_potential": {"lattice_angstrom": [[11.834, 0.0, 0.0], [0.0, 11.834, 0.0], [0.0, 0.0, 11.834]], "sites_fractional": [["Pr", 0.0114, 0.4953, 0.5425], ["Pr", 0.7603, 0.8994, 0.1937], ["O", 0.8697, 0.0184, 0.3276], ["Pr", 0.2456, 0.8301, 0.6672], ["O", 0.3569, 0.4612, 0.8655], ["O", 0.2091, 0.3265, 0.1226], ["O", 0.0307, 0.2164, 0.3126], ["Pr", 0.7673, 0.1727, 0.9783], ["O", 0.1829, 0.7342, 0.472], ["Pr", 0.4955, 0.0691, 0.1512], ["O", 0.0962, 0.0675, 0.9768], ["O", 0.0545, 0.818, 0.7318], ["Pr", 0.3644, 0.6478, 0.9507], ["O", 0.8777, 0.4025, 0.6501], ["O", 0.1067, 0.5459, 0.9496], ["O", 0.4589, 0.9316, 0.2776], ["O", 0.7776, 0.8889, 0.785], ["O", 0.5266, 0.9627, 0.671], ["O", 0.9078, 0.666, 0.4914], ["Sc", 0.7276, 0.1054, 0.3787], ["Pr", 0.9492, 0.6735, 0.0866], ["O", 0.3408, 0.2871, 0.4453], ["Pr", 0.9996, 0.0661, 0.173], ["O", 0.4996, 0.7517, 0.8559], ["Pr", 0.7141, 0.3451, 0.558], ["O", 0.8178, 0.169, 0.5291], ["Pr", 0.5277, 0.2769, 0.8043], ["O", 0.2355, 0.6693, 0.7986], ["O", 0.9036, 0.4806, 0.1274], ["Sc", 0.0673, 0.6895, 0.8465], ["Pr", 0.7205, 0.044, 0.6694], ["Pr", 0.221, 0.9173, 0.0301], ["Pr", 0.974, 0.252, 0.7358], ["Pr", 0.4499, 0.1101, 0.5415], ["O", 0.4726, 0.5374, 0.0984], ["O", 0.3499, 0.9396, 0.5116], ["O", 0.1119, 0.9811, 0.3973], ["Pr", 0.0016, 0.1073, 0.492], ["O", 0.9519, 0.8153, 0.219], ["O", 0.1367, 0.3284, 0.8316], ["O", 0.2327, 0.4746, 0.6194], ["Pr", 0.277, 0.8852, 0.3403], ["Pr", 0.2285, 0.2193, 0.281], ["Pr", 0.2294, 0.1421, 0.8374], ["O", 0.3317, 0.7732, 0.1029], ["O", 0.8898, 0.6886, 0.8863], ["O", 0.6205, 0.0196, 0.4691], ["Pr", 0.0408, 0.3689, 0.022], ["O", 0.91, 0.2274, 0.1101], ["O", 0.6711, 0.2688, 0.3686], ["O", 0.0813, 0.0846, 0.7164], ["O", 0.6656, 0.5913, 0.8838], ["O", 0.8543, 0.1185, 0.8074], ["Pr", 0.6676, 0.5004, 0.0642], ["Pr", 0.6977, 0.7795, 0.926], ["Sc", 0.1963, 0.4892, 0.7949], ["O", 0.2305, 0.0368, 0.1948], ["O", 0.4072, 0.7068, 0.6061], ["O", 0.0747, 0.8049, 0.9807], ["O", 0.6202, 0.1105, 0.851], ["O", 0.7474, 0.7051, 0.1011], ["Pr", 0.3248, 0.6003, 0.4787], ["Pr", 0.3868, 0.3483, 0.0408], ["Pr", 0.7272, 0.6072, 0.4128], ["Pr", 0.5226, 0.38, 0.3293], ["Sc", 0.2507, 0.3122, 0.5857], ["O", 0.5927, 0.2074, 0.6327], ["O", 0.0885, 0.2889, 0.5569], ["O", 0.8572, 0.4465, 0.425], ["O", 0.6599, 0.7751, 0.3353], ["O", 0.3972, 0.1576, 0.9544], ["O", 0.5802, 0.9019, 0.0556], ["O", 0.2922, 0.9423, 0.8392], ["O", 0.6756, 0.0847, 0.2099], ["Pr", 0.8308, 0.5027, 0.8108], ["Pr", 0.9702, 0.9638, 0.8576], ["Pr", 0.8529, 0.3441, 0.2664], ["Pr", 0.4896, 0.9601, 0.8577], ["O", 0.6743, 0.7005, 0.5985], ["O", 0.4242, 0.2503, 0.2121], ["O", 0.6045, 0.3244, 0.9972], ["O", 0.8806, 0.3414, 0.8979], ["O", 0.3487, 0.2134, 0.6874], ["O", 0.4135, 0.7179, 0.3598], ["Pr", 0.867, 0.7634, 0.6625], ["Pr", 0.5495, 0.6001, 0.7081], ["O", 0.8922, 0.9224, 0.56], ["Pr", 0.5081, 0.7502, 0.1943], ["O", 0.559, 0.4956, 0.4861], ["Pr", 0.9876, 0.8298, 0.4084], ["Pr", 0.5377, 0.8362, 0.494], ["O", 0.6445, 0.4248, 0.7277], ["O", 0.6759, 0.479, 0.258], ["O", 0.0219, 0.565, 0.7261], ["O", 0.8557, 0.9902, 0.0388]]}, "structure_after_r2scan": {"lattice_angstrom": [[11.429, 0.09, -0.004], [0.09, 11.791, 0.275], [-0.004, 0.275, 11.859]], "sites_fractional": [["Pr", 0.0154, 0.5107, 0.5408], ["Pr", 0.7619, 0.9046, 0.1876], ["O", 0.8678, 0.0137, 0.3234], ["Pr", 0.2547, 0.8383, 0.6745], ["O", 0.3765, 0.4554, 0.8545], ["O", 0.2028, 0.3145, 0.121], ["O", 0.0352, 0.2085, 0.3208], ["Pr", 0.7664, 0.1752, 0.9794], ["O", 0.1701, 0.7073, 0.4404], ["Pr", 0.4922, 0.0606, 0.1519], ["O", 0.0973, 0.0606, 0.9768], ["O", 0.0536, 0.8172, 0.7291], ["Pr", 0.3348, 0.6325, 0.9825], ["O", 0.8698, 0.4108, 0.6394], ["O", 0.1346, 0.5497, 0.9631], ["O", 0.4694, 0.9196, 0.2829], ["O", 0.7683, 0.8959, 0.7933], ["O", 0.5273, 0.9638, 0.6712], ["O", 0.9007, 0.6744, 0.5066], ["Sc", 0.7279, 0.1135, 0.3658], ["Pr", 0.9548, 0.6782, 0.0879], ["O", 0.3333, 0.2747, 0.4411], ["Pr", 0.0069, 0.0606, 0.1705], ["O", 0.4843, 0.7447, 0.8825], ["Pr", 0.7071, 0.3519, 0.544], ["O", 0.8172, 0.1792, 0.5108], ["Pr", 0.526, 0.2873, 0.7923], ["O", 0.2451, 0.6629, 0.7936], ["O", 0.8997, 0.4819, 0.1263], ["Sc", 0.0708, 0.6855, 0.8435], ["Pr", 0.7202, 0.0541, 0.6659], ["Pr", 0.2338, 0.9142, 0.0284], ["Pr", 0.9743, 0.266, 0.7351], ["Pr", 0.4438, 0.1092, 0.5433], ["O", 0.452, 0.5071, 0.1061], ["O", 0.348, 0.9374, 0.507], ["O", 0.113, 0.9706, 0.4056], ["Pr", 0.0063, 0.1007, 0.5032], ["O", 0.966, 0.8251, 0.2102], ["O", 0.1395, 0.328, 0.8385], ["O", 0.2346, 0.4706, 0.6169], ["Pr", 0.2773, 0.8674, 0.3369], ["Pr", 0.2352, 0.2038, 0.2793], ["Pr", 0.2278, 0.1408, 0.84], ["O", 0.3293, 0.7626, 0.127], ["O", 0.8899, 0.6848, 0.8852], ["O", 0.6132, 0.035, 0.4608], ["Pr", 0.0384, 0.3735, 0.0172], ["O", 0.9163, 0.2299, 0.1105], ["O", 0.6865, 0.2908, 0.339], ["O", 0.0841, 0.0891, 0.7088], ["O", 0.6604, 0.5819, 0.9013], ["O", 0.8559, 0.1265, 0.8014], ["Pr", 0.6809, 0.4882, 0.0711], ["Pr", 0.692, 0.7727, 0.9299], ["Sc", 0.2067, 0.4884, 0.7886], ["O", 0.2324, 0.0236, 0.1941], ["O", 0.4038, 0.713, 0.61], ["O", 0.0893, 0.796, 0.9747], ["O", 0.619, 0.1186, 0.8471], ["O", 0.7538, 0.7125, 0.1043], ["Pr", 0.3374, 0.5961, 0.4855], ["Pr", 0.39, 0.335, 0.0368], ["Pr", 0.7152, 0.6108, 0.4264], ["Pr", 0.5158, 0.3939, 0.3084], ["Sc", 0.2472, 0.3093, 0.5811], ["O", 0.5915, 0.2153, 0.6248], ["O", 0.0802, 0.2945, 0.5551], ["O", 0.8637, 0.4671, 0.4123], ["O", 0.6846, 0.7859, 0.344], ["O", 0.3916, 0.1225, 0.9672], ["O", 0.5821, 0.9013, 0.0529], ["O", 0.2921, 0.9431, 0.8339], ["O", 0.68, 0.0926, 0.1957], ["Pr", 0.8185, 0.5076, 0.797], ["Pr", 0.9695, 0.9654, 0.8558], ["Pr", 0.8829, 0.3367, 0.2781], ["Pr", 0.4951, 0.9658, 0.8623], ["O", 0.6659, 0.6944, 0.6173], ["O", 0.4287, 0.242, 0.2116], ["O", 0.6033, 0.3191, 0.0001], ["O", 0.8714, 0.3493, 0.8954], ["O", 0.3489, 0.2156, 0.6912], ["O", 0.4372, 0.7132, 0.3705], ["Pr", 0.8569, 0.7736, 0.6671], ["Pr", 0.522, 0.6066, 0.7412], ["O", 0.8812, 0.9353, 0.5633], ["Pr", 0.5257, 0.7354, 0.2014], ["O", 0.541, 0.4806, 0.4764], ["Pr", 0.9755, 0.8318, 0.4039], ["Pr", 0.541, 0.843, 0.4924], ["O", 0.6356, 0.4352, 0.7203], ["O", 0.6331, 0.5462, 0.2522], ["O", 0.0293, 0.5514, 0.7371], ["O", 0.8613, 0.9926, 0.0329]]}, "run_times": ["r²SCAN and HSE06 on the channel in our DFT code, 2 runs (3 to 12 atoms): 8 to 30 s each on 16 vCPUs (AMD EPYC, Intel Xeon).", "melt, quench and vibrations of the glass with PET-MAD, 6 runs (95 atoms): 1,530 to 3,794 s each on 4 vCPUs (AMD EPYC).", "r²SCAN relaxation of the glass in our DFT code, 6 runs (95 atoms): 206 to 412 s each on 16 vCPUs (AMD EPYC).", "levels of the glass in our DFT code, once with HSE06 and twice with dielectric-dependent PBE0, 6 runs (95 atoms): 290 to 715 s each on 16 vCPUs (AMD EPYC, Intel Xeon).", "melt and quench of the film with PET-MAD, 16 runs (112 atoms): 1,298 to 3,862 s each on 4 vCPUs (AMD EPYC, Intel Xeon).", "relaxation of the sheet on the film with PET-MAD and D3, 16 runs (148 atoms): 189 to 588 s each on 4 vCPUs (AMD EPYC, Intel Xeon).", "r²SCAN+rVV10 relaxation of the stack in our DFT code, 16 runs (148 atoms): 79 to 340 s each on 16 vCPUs (AMD EPYC, Intel Xeon)."]}